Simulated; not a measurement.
{"formula": "EuAg5In", "space_group": "Pnma", "property": "plasma frequency and Fermi velocity", "method": {"name": "r²SCAN", "program": "The DFT code and BoltzTraP2 26.3.1", "known_error": "In our tests on 28 metals, its plasma frequencies missed the measured ones by 13% in the median and were mostly too high, most of all in the magnets Fe and FeSn, at 1.7 and 2.6 times the measured."}, "notes": ["BoltzTraP2 interpolated the bands from 2963 irreducible k-points. The sums over the Fermi surface are at 300 K, without spin–orbit coupling. The plasma frequency is Drude's, unscreened. All electrons are taken to have one mean free path λ, which isn't calculated. Correlations that make electrons heavier are left out.", "These are the figures of the magnetic order that is given, and can change much with that order.", "The remaining notes are on the crystal's structure and ground state.", "r²SCAN puts Eu's filled 4f levels too high, which narrows the gap of a compound of divalent Eu or closes it, and its volume can be 5% too small.", "r²SCAN can choose the wrong magnetic order in a metal."], "caution": "The crystal's structure or ground state is in some doubt; see the notes after the results.", "structure": {"cell": {"a": 9.091, "b": 5.659, "c": 11.372}, "sites": [["Eu", "4c", 0.241, 0.25, 0.0593], ["Ag", "4c", 0.0966, 0.25, 0.5194], ["Ag", "4c", 0.1815, 0.25, 0.7596], ["Ag", "4c", 0.4304, 0.25, 0.5887], ["Ag", "8d", 0.0657, 0.0062, 0.307], ["In", "4c", 0.3537, 0.25, 0.3536]], "relaxed_in": "r²SCAN", "starting_structure": "a measured one from the Crystallography Open Database"}, "values": {"plasma_frequency_eV": 3.1, "rms_fermi_velocity_1e5_m_per_s": 4.37, "resistivity_times_mean_free_path_1e-16_ohm_m2": 24.6, "lowest_plasma_frequency_eV": 2.61, "highest_plasma_frequency_eV": 3.45, "resistivity_times_mean_free_path_along_best_axis_1e-16_ohm_m2": 20.9, "resistivity_times_mean_free_path_along_worst_axis_1e-16_ohm_m2": 30.7}, "ground_state": {"method": "r²SCAN", "program": "dft", "energy_above_hull_meV_per_atom": 0, "magnetic_order": "antiferromagnetic", "kind_of_order_is_decided_in_this_method": false}, "notes_on_the_results": {"notes": ["The plasma frequency is 3.45 eV along c, 3.17 along b and 2.61 along a, with a root mean square of 3.10. On their own k-mesh, these sums have 0.40 states per eV and atom at the Fermi level.", "The resistivity times λ is 20.9 × 10⁻¹⁶ Ω m² along c, 24.3 along b and 30.7 along a, with a harmonic mean of 24.6.", "The remaining notes are on the crystal's structure and ground state.", "The magnetic order is undecided, since the lowest states are too close to rank with confidence."]}, "run_times": {"this_property": ["r²SCAN single point with band energies, 35 runs (28 atoms, 144 k-points, spin-polarised): from 2.7 min (bands at 36 k-points) to 16 min (bands at 160 k-points) on 16 vCPUs (Intel Xeon), summing to 5.1 h.", "BoltzTraP2, band interpolation and Boltzmann transport, 6 runs (28 atoms, 46 bands): from 4 s (36 irreducible k-points) to 47 s (2,963 irreducible k-points) on 4 vCPUs (AMD EPYC), summing to 82 s.", "Together these used 82 vCPU-hours."]}}